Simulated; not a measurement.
{"formula": "ZrTi2InC", "space_group": "P4/mmm", "property": "orbital make-up of the electronic states", "method": {"name": "r²SCAN, with Löwdin's projections of the states", "program": "our DFT code", "known_error": "In our tests on 61 crystals, our DFT code and VASP agreed within 0.05 eV on a centre and 1 point on a share nine times in ten, but another choice of orbitals often changes a share by 10 to 60% of itself, and typically moves a centre by 0.1 eV, or by 0.3 for an early metal's d and 0.7 for a metal's p."}, "notes": ["Our DFT code projects the states on free atoms' orbitals, made orthogonal by Löwdin's method, and our own script averages over energy, so counts and shares are approximate.", "A shell's centre is the mean energy of the middle 80% of its filled states, over all its element's atoms, and its marks are the means around their 10% and 90% points. Its count includes its share of the bonds, so a formally empty shell has one too.", "Energies are from the Fermi level, and states are counted down to −17 eV. A shell may have gaps between its marks, so its centre is a mean and needn't be a level. Weight in a distant band can pull a mark far out, and the centre too.", "Densities of states are of both spins, and are converged to about 5%, except beside narrow peaks and in dips. Those at the Fermi level are averaged over about 0.1 eV, so beside a steep edge they take in its tail.", "The rest of the states lies in shells that aren't named, such as most elements' outer s, or in no orbital, as between the atoms. Most metals' empty p shells aren't projected on, so their neighbours' counts and shares take in part of that weight.", "These states are calculated without spin–orbit coupling, which would split In 5p."], "caution": "The crystal's structure or ground state is in some doubt; see the notes after the results.", "structure": {"cell": {"a": 4.25, "c": 4.585}, "sites": [["Zr", "1a", 0, 0, 0], ["Ti", "2e", 0, 0.5, 0.5], ["In", "1c", 0.5, 0.5, 0], ["C", "1b", 0, 0, 0.5]], "relaxed_in": "r²SCAN", "starting_structure": "a calculated one from the Alexandria database"}, "values": {"filled_shells": {"Zr 4d": {"electrons_per_atom": 3.1, "centre_eV": -2.46, "lower_mark_eV": null, "upper_mark_eV": -0.4}, "Ti 3d": {"electrons_per_atom": 2.8, "centre_eV": -1.97, "lower_mark_eV": -5.5, "upper_mark_eV": -0.3}, "In 5s": {"electrons_per_atom": 1.2, "centre_eV": -6.47, "lower_mark_eV": -7.2, "upper_mark_eV": -4.5}, "In 5p": {"electrons_per_atom": 2.6, "centre_eV": -2.4, "lower_mark_eV": -4.7, "upper_mark_eV": -1.6}, "C 2p": {"electrons_per_atom": 3.4, "centre_eV": -3.59, "lower_mark_eV": -5.0, "upper_mark_eV": -2.3}}, "states_at_the_fermi_level_per_eV_per_atom": 0.45, "mean_states_per_eV_per_atom_in_ranges_from_the_fermi_level": {"−1.5 to 0 eV": 0.46, "−0.3 to 0 eV": 0.57, "0 to 0.3 eV": 0.57, "0 to 1.5 eV": 0.89}, "shares_at_the_fermi_level_percent": {"Ti 3d": 69, "Zr 4d": 23, "C 2p": 2, "In 5p": 2, "the rest": 5}, "states_at_the_fermi_level_per_eV_per_atom_of_its_element": {"Zr 4d": 0.51, "Ti 3d": 0.77, "In 5s": 0.003, "In 5p": 0.034, "C 2p": 0.04}}, "ground_state": {"method": "r²SCAN", "program": "our DFT code", "energy_above_hull_meV_per_atom": 27, "magnetic_order": "ferromagnetic", "kind_of_order_is_decided_in_this_method": false}, "notes_on_the_results": {"notes": ["Part of Zr 4d lies far down, among the s bands, which pull its lower mark down to −6.7 eV, so that isn't given as a value.", "Within 1.5 eV of the Fermi level the density of states, per eV and atom and averaged over about 0.1 eV, is highest (1.13) at +1.25 eV. Within 1.5 eV of the Fermi level it is lowest (0.28) at −1.10 eV.", "The remaining notes are on the crystal's structure and ground state.", "The magnetic order is undecided, since the lowest states are too close to rank with confidence. DFT often gives a metal weak moments that the real one lacks, so this one's may not be real."]}, "run_times": {"this_property": ["Our DFT code, r²SCAN single point with density of states (5 atoms, 8×8×8 k-mesh, 3,584-point k-mesh for the density of states, spin-polarised): 17 s on 16 vCPUs (AMD EPYC)."]}}